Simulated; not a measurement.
{"material": "amorphous Zr₆₇Pt₃₃", "family": "amorphous metals", "design": {"base": "Zr", "second": "Pt", "second_percent": 33, "third": null, "third_percent": 0, "fourth": null, "fourth_percent": 0}, "nominal_atomic_percent": {"Pt": 33.0, "Zr": 67.0}, "method": "One cell of this glass, which learned potentials quenched from the melt and DFT then relaxed. One cell's values scatter about the glass's. So fast a quench leaves more disorder than a real glass has, and the composition may really crystallise or unmix. VASP then calculated the cells in r²SCAN at one k-point, without spin. A cell counts as relaxed if no force is over 0.15 eV/Å. For the moduli, our DFT code relaxed the atoms of this cell further, to a tolerance of 0.01 eV/Å, in r²SCAN at one k-point, at VASP's volume and with spin treated as in VASP. Atoms moved by up to 0.38 Å, so the moduli are of a slightly different structure from the other values'. Our DFT code then relaxed the atoms again under each of six strains, at ±1%. A cell gives no moduli if an atom then moves by over 0.15 Å. One k-point is coarse for a metal, so a finer mesh could move the moduli either way. The moduli are Voigt's averages, an upper bound. Neighbours are counted within the mean of their solid-angle shells, and their means are over the atoms. The mean bond length averages each kind of bond's median. The formation energy is from the elements' crystals and molecules, whose runs had their own cutoff and k-meshes, with no correction.", "check_against_measurements": {"summary": "Against measurements on amorphous metals, this method's mean error, and its root-mean-square error in a change, were: density 3% high and 9% (31 cases); Young's modulus 9% low and 17% (58 cases, and 2 with no value). Over amorphous materials of all sorts, they were 1% high and 2% for 50 bond lengths, and 1% high and 13% for 53 coordination numbers. No formation energy or thermal conductivity was compared. Magnetisations were compared almost only for alloys rich in Fe, Co and Ni. The spins start parallel, so a dilute alloy can keep a moment here and really be no ferromagnet, as Co₄₅Y₅₅ did, with 0.12 T. Moduli for which DFT relaxed the atoms under strain, as here, weren't compared with measurements. In those that were, a learned potential proposed how the atoms shift, which relaxes them less fully, and so gives stiffer values. So this record's method is probably further below measured moduli, on average, than that comparison shows.", "properties": {"density": {"bar": "missed, with an error in a change of 9%, against a bar of 5.5% and 80% for predicting no change", "least_change_taken_as_resolved": "10%"}, "Young's modulus": {"bar": "unchecked", "least_change_taken_as_resolved": "22%"}}}, "atoms_in_the_cell": {"Pt": 33, "Zr": 67}, "density_g_per_cm3": 10.14, "youngs_modulus_gpa": 61.439, "mean_coordination": 12.34, "mean_bond_length_angstrom": 3.074, "formation_energy_ev_per_atom": -0.692, "bulk_modulus_gpa": 129.594, "shear_modulus_gpa": 21.618, "failures": [], "structure_from_the_learned_potential": {"cubic_cell_side_angstrom": 12.72, "positions_angstrom": {"Pt": [[0.258, 11.58, 9.899], [11.213, 7.484, 10.913], [5.056, 10.511, 8.427], [8.386, 10.783, 10.853], [4.01, 0.696, 9.195], [3.644, 6.036, 11.581], [9.82, 10.906, 6.894], [0.676, 3.122, 10.39], [5.902, 6.436, 2.738], [4.723, 6.425, 7.272], [6.519, 6.839, 11.178], [3.955, 8.305, 3.565], [10.339, 0.079, 1.133], [3.656, 3.405, 2.437], [3.301, 8.837, 11.94], [10.204, 6.338, 0.593], [0.998, 10.334, 12.295], [4.167, 1.796, 0.217], [5.906, 4.126, 5.935], [7.074, 1.879, 4.726], [11.706, 1.401, 7.077], [8.988, 6.548, 9.261], [1.486, 7.246, 4.327], [10.383, 4.186, 6.896], [8.323, 1.727, 8.815], [2.204, 9.74, 7.625], [10.224, 10.315, 2.223], [7.147, 2.47, 0.417], [9.989, 3.007, 0.042], [7.823, 8.588, 1.9], [3.982, 12.005, 3.955], [7.071, 9.55, 6.441], [8.184, 12.275, 3.453]], "Zr": [[11.879, 1.327, 11.761], [0.176, 11.506, 1.808], [10.959, 10.965, 11.801], [3.735, 7.947, 9.391], [3.304, 12.214, 6.842], [5.876, 0.687, 2.2], [1.838, 5.377, 9.575], [5.45, 7.95, 0.631], [12.153, 9.018, 3.724], [11.078, 12.312, 4.141], [8.813, 0.851, 11.493], [7.829, 11.145, 0.86], [8.89, 9.913, 4.563], [8.37, 4.662, 11.164], [12.385, 1.825, 2.144], [2.977, 10.984, 10.176], [1.219, 1.08, 8.747], [3.478, 3.501, 7.474], [11.291, 2.736, 4.74], [11.63, 8.611, 0.732], [4.357, 8.96, 6.167], [1.221, 7.012, 12.136], [12.053, 8.685, 6.594], [5.302, 5.107, 9.52], [5.914, 1.613, 7.381], [3.437, 2.87, 10.549], [10.617, 12.493, 9.127], [3.227, 6.053, 1.854], [1.841, 10.487, 4.582], [1.687, 3.715, 0.404], [0.57, 3.773, 7.066], [9.076, 0.927, 6.315], [3.842, 5.692, 4.823], [1.774, 6.804, 6.99], [9.701, 7.188, 3.315], [6.784, 7.023, 5.206], [6.847, 7.982, 8.561], [11.718, 4.796, 11.733], [1.907, 8.88, 1.84], [5.892, 9.8, 10.99], [7.841, 4.459, 7.808], [10.681, 2.905, 9.294], [9.359, 7.269, 6.487], [1.384, 3.882, 3.879], [5.543, 0.006, 11.456], [8.932, 2.029, 2.539], [4.015, 11.077, 0.732], [8.672, 8.184, 11.957], [11.627, 6.267, 8.421], [8.011, 5.236, 1.481], [7.508, 11.659, 8.497], [1.974, 0.355, 12.064], [6.267, 11.993, 5.469], [0.507, 8.788, 9.611], [6.066, 3.828, 3.176], [2.526, 0.892, 2.35], [8.675, 4.512, 4.647], [10.86, 4.396, 2.454], [5.879, 10.013, 3.163], [11.873, 5.867, 5.15], [5.313, 4.39, 0.024], [12.654, 11.481, 7.015], [6.354, 2.51, 10.339], [10.047, 9.248, 9.034], [0.225, 6.216, 2.05], [4.079, 1.958, 4.868], [1.095, 0.946, 5.105]]}}, "structure_relaxed_by_dft": {"cubic_cell_side_angstrom": 12.714, "positions_angstrom": {"Pt": [[0.221, 11.652, 10.028], [11.301, 7.557, 10.903], [5.058, 10.555, 8.471], [8.368, 10.785, 10.821], [3.986, 0.689, 9.192], [3.647, 6.021, 11.613], [9.761, 11.098, 6.793], [0.646, 3.245, 10.225], [6.117, 6.435, 2.802], [4.637, 6.412, 7.274], [6.547, 6.63, 11.235], [4.018, 8.216, 3.642], [10.392, 0.134, 1.177], [3.653, 3.385, 2.378], [3.315, 8.853, 11.987], [10.29, 6.382, 0.595], [1.017, 10.331, 12.385], [4.167, 1.766, 0.19], [5.873, 4.06, 5.975], [7.031, 1.857, 4.662], [11.693, 1.399, 7.015], [9.106, 6.547, 9.375], [1.459, 7.278, 4.299], [10.41, 4.091, 6.742], [8.298, 1.831, 8.886], [2.259, 9.728, 7.655], [10.173, 10.358, 2.249], [7.134, 2.426, 0.412], [9.973, 2.968, 0.084], [7.879, 8.59, 1.737], [3.973, 11.802, 3.912], [7.215, 9.566, 6.609], [8.143, 12.211, 3.472]], "Zr": [[11.842, 1.385, 11.544], [0.158, 11.516, 1.935], [10.907, 11.095, 11.827], [3.799, 7.964, 9.468], [3.334, 12.204, 6.855], [5.847, 0.664, 2.23], [1.91, 5.468, 9.572], [5.474, 7.826, 0.626], [12.068, 8.941, 3.718], [11.044, 12.136, 4.348], [8.78, 0.88, 11.44], [7.856, 11.202, 0.812], [8.848, 9.815, 4.583], [8.422, 4.537, 11.066], [12.425, 1.933, 1.798], [2.925, 11.0, 10.197], [1.194, 1.079, 8.73], [3.43, 3.453, 7.457], [11.358, 2.537, 4.557], [11.625, 8.702, 0.722], [4.442, 9.01, 6.21], [1.201, 7.08, 12.155], [11.981, 8.709, 6.572], [5.259, 5.055, 9.461], [5.89, 1.621, 7.351], [3.378, 2.881, 10.526], [10.574, 12.588, 9.043], [3.246, 6.055, 1.864], [1.789, 10.421, 4.65], [1.753, 3.839, 0.3], [0.583, 3.761, 7.032], [9.028, 1.131, 6.308], [3.773, 5.638, 4.857], [1.803, 6.876, 6.957], [9.538, 7.136, 3.357], [6.738, 6.975, 5.357], [6.907, 7.944, 8.63], [11.685, 4.803, 11.719], [1.954, 8.902, 1.934], [5.889, 9.747, 11.03], [7.864, 4.557, 7.769], [10.677, 3.009, 9.169], [9.349, 7.189, 6.506], [1.378, 3.855, 3.853], [5.51, 12.688, 11.429], [8.89, 2.011, 2.543], [3.98, 11.135, 0.791], [8.695, 8.153, 11.847], [11.661, 6.238, 8.423], [8.056, 5.228, 1.351], [7.461, 11.762, 8.515], [1.903, 0.42, 12.144], [6.257, 11.943, 5.489], [0.501, 8.848, 9.58], [6.004, 3.847, 3.208], [2.498, 0.857, 2.399], [8.623, 4.435, 4.653], [10.817, 4.382, 2.498], [5.953, 9.959, 3.08], [11.883, 5.817, 5.161], [5.284, 4.332, 0.061], [0.053, 11.411, 7.094], [6.246, 2.506, 10.334], [9.998, 9.353, 8.961], [0.247, 6.187, 2.071], [4.041, 1.856, 4.829], [1.121, 0.88, 5.158]]}}, "run_times": ["tight r²SCAN relaxation in our DFT code, 6 runs (100 atoms): 62 to 221 s each on 16 vCPUs (AMD EPYC, Intel Xeon).", "r²SCAN relaxations in our DFT code at a strain of each sign, 24 runs (100 atoms): 110 to 409 s each on 16 vCPUs (AMD EPYC, Intel Xeon)."]}